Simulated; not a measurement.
{"formula": "TiTaInC", "space_group": "P-6m2", "property": "optical response and colour of a metal", "method": {"name": "r²SCAN", "program": "dft", "known_error": "In our tests on 21 metals, its reflectance near 633 nm missed the measured one by 4 percentage points in the median, but by 19 to 28 in copper, TiN and AuAl₂, and in an earlier test by 38 in VN."}, "notes": ["The spectrum is that of independent particles, without local fields or spin–orbit coupling. The free electrons' damping isn't calculated, but taken as 0.1 eV. The transitions between bands are smeared by 0.1 eV, and their lifetimes, which would smooth peaks and dips, are left out.", "A reflectance is a flat surface's at normal incidence, and the colour is that of its mirror reflection in daylight. They and ε are means over polarisations. The film is free-standing and has that mean ε, and the sunlight is AM1.5G. The sphere is far smaller than the wavelength, and a value for a range is a mean over photon energy. The dip is the lowest clear local minimum from 390 to 750 nm, and its place is only rough.", "The lowest plasmon is taken as the first energy at which ε₁ rises through zero with an ε₂ under 2, or under 5 if that zero is sharp. The strongest peak of energy loss can lie far higher. Over 8 eV ε₁ often grazes zero, so the plasmon can be many eV wide, and another zero could have counted. Its energy hasn't been tested against measurement."], "values": {"unscreened_plasma_energy_of_free_electrons_eV": 3.1, "least_unscreened_plasma_energy_over_polarisations_eV": 2.37, "polarisation_of_plasmon_and_onset": "across c", "lowest_plasmon_eV": 16.59, "interband_onset_eV": null, "reflectance_percent": {"450 nm": 49, "550 nm": 46, "633 nm": 46, "650 nm": 47}, "permittivity_at_633_nm": {"ε1": 5.2, "ε2": 16}, "dip_in_reflectance": {"wavelength_nm": 600, "reflectance_percent": 44}, "interband_ε2": {"0.5 eV": 35, "0.75 eV": 41, "1 eV": 32, "1.25 eV": 28, "1.5 eV": 25, "2 eV": 16, "3 eV": 16, "5 eV": 14}, "colour_CIELAB": {"L*": 74, "a*": -1, "b*": -2, "C*": 3}, "sunlight_absorbed_by_an_opaque_piece_percent": 48, "daylight_through_a_10_nm_film_percent": 25, "width_of_hyperbolic_range_eV": 0.0, "absorption_of_a_small_sphere_in_water_um2_per_um3": {"400 to 700 nm": 12, "700 to 1350 nm": 5.1}, "mean_interband_ε2_from_800_to_2500_nm": 33}, "structure": {"cell": {"a": 3.118, "c": 14.391}, "sites": [["Ti", "2g", 0, 0, 0.3327], ["Ta", "2h", "1/3", "2/3", 0.1687], ["In", "1a", 0, 0, 0], ["In", "1d", "1/3", "2/3", 0.5], ["C", "2i", "2/3", "1/3", 0.2557]], "relaxed_in": "r²SCAN", "starting_structure": "a calculated one from the Open Quantum Materials Database"}, "ground_state": {"method": "r²SCAN", "program": "dft", "energy_above_hull_meV_per_atom": 0, "magnetic_order": "none"}, "notes_on_the_results": {"notes": ["The free electrons' plasma energy is 3.10 eV (3.4 across c and 2.4 along c). The plasmon is given for light polarised across c, where the crystal conducts best. That polarisation's ε₁ first rises through zero at 0.45 eV, but with an ε₂ of 42 that is too damped to count as a plasmon. The lowest zero that is sharp, or has little loss, is the plasmon at 16.59 eV.", "Up to 8 eV, the mean ε₂ of the transitions between bands has a local peak of 45 at 0.7 eV. For light polarised across c, the ε₂ of the transitions between bands is already over 1 at 0.3 eV, the lowest energy that is looked at, so no onset is given. A clear window, in which it stays under 1 just above the plasmon, is looked for only where the plasmon lies under 5 eV.", "At 633 nm, depending on the polarisation, it reflects 47% across c and 45% along c, a contrast of 2 points.", "The absorption of a small sphere of it in water has no strong, clear peak between 0.5 and 5 eV, but rises to 39 μm² per μm³ by 5 eV. The sphere's plasmon needs ε₁ near −3.5 and a small ε₂.", "From 4.62 eV to 5.41 eV, ε₁ is negative for one polarisation and positive for another, and that is the widest of several such stretches. But to count as hyperbolic it has to be larger in size than ε₂ in both, and no such range is 0.05 eV wide. Within that stretch it comes nearest at 4.94 eV, where ε is −3.2 + 13i across c and 3.8 + 16i along c."]}, "run_times": {"this_property": ["r²SCAN single point with independent-particle optics (8 atoms, 588 k-points, 101 bands, k·p interpolation between the k-points): 53 s on 4 vCPUs (AMD EPYC)."]}}